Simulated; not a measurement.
{"formula": "RbLiMg(BH4)4", "space_group": "Aea2", "property": "effective masses", "method": {"name": "r²SCAN without spin–orbit coupling or phonons, as the bare bands' conductivity masses, averaged over each edge's carriers at 300 K", "program": "The DFT code and BoltzTraP2 26.3.1", "known_error": "We have no test on bands as narrow as its holes', whose masses depend strongly on the functional, and whose real carriers often hop as small polarons, while in our tests the electrons' masses of 12 semiconductors were 8% off HSE06's."}, "notes": ["A carrier's mass is the harmonic mean over directions.", "The distance to the next band is the least at one k-point, among the states within 0.1 eV of the edge.", "A density-of-states mass gives the effective density of states at 300 K, and can lie under the conductivity mass where a band isn't parabolic.", "Coordinates of k are in the reciprocal axes of the conventional cell.", "The remaining notes are on the crystal's structure and ground state.", "The gap in r²SCAN is typically 20 to 30% too narrow, by our tests."], "structure": {"cell": {"a": 8.124, "b": 9.374, "c": 12.34}, "sites": [["Rb", "4a", 0, 0, 0.0033], ["Li", "4a", 0, 0, 0.3602], ["Mg", "4a", 0, 0, 0.6449], ["B", "8b", 0.1064, 0.1669, 0.5088], ["B", "8b", 0.2444, 0.4976, 0.2565], ["H", "8b", 0.019, 0.1971, 0.5872], ["H", "8b", 0.0248, 0.1887, 0.4278], ["H", "8b", 0.1369, 0.5679, 0.7292], ["H", "8b", 0.1481, 0.0412, 0.5118], ["H", "8b", 0.2148, 0.4099, 0.1851], ["H", "8b", 0.1309, 0.0822, 0.7714], ["H", "8b", 0.2281, 0.2403, 0.5118], ["H", "8b", 0.2653, 0.4292, 0.3387]], "relaxed_in": "r²SCAN", "starting_structure": "a calculated one from the Materials Project"}, "values": {"electron_mass_mₑ": 1.1, "electron_masses_by_direction_mₑ": {"along b": 0.85, "along a": 0.89, "along c": 3.1}, "electron_density_of_states_mass_mₑ": 1.3, "effective_density_of_conduction_states_at_300_K_per_cm3": 3.7e+19, "conduction_bottom_at": "zone-boundary point k = (0, 0, 1)", "distance_to_the_next_conduction_band_eV": 0.32, "hole_mass_mₑ": 5.9, "hole_masses_by_direction_mₑ": {"along a": 4.2, "along b": 6.2, "along c": 9.4}, "hole_density_of_states_mass_mₑ": 5.2, "effective_density_of_valence_states_at_300_K_per_cm3": 3e+20, "valence_top_at": "Γ", "distance_to_the_next_valence_band_eV": 0.0}, "ground_state": {"method": "r²SCAN", "program": "dft", "energy_above_hull_meV_per_atom": 0, "magnetic_order": "none"}, "run_times": {"this_property": ["r²SCAN single point with band energies, 5 runs (46 atoms, 3×3×3 k-mesh): from 12 s (bands at 32 k-points) to 61 s (bands at 320 k-points) on 16 vCPUs (Intel Xeon), summing to 3.3 min.", "BoltzTraP2, band interpolation and Boltzmann transport (46 atoms, 11 bands, 354 irreducible k-points): 5 s on 4 vCPUs (AMD EPYC).", "Together these used 53 vCPU-minutes."]}}